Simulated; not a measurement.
{"formula": "RuAl", "space_group": "Pm-3m", "property": "a calculation that gave no result", "of": {"calculation": "a search for hops in a learned potential", "settings": {"ion": "Al", "by": "vacancy"}}, "method": {"name": "a search for hops in a learned potential, for the crystal as relaxed in r²SCAN", "program": "UPET 0.3.1, and the DFT code"}, "structure": {"cell": {"a": 2.982}, "sites": [["Ru", "1a", 0, 0, 0], ["Al", "1b", 0.5, 0.5, 0.5]], "relaxed_in": "r²SCAN", "starting_structure": "a measured one from the Crystallography Open Database"}, "ground_state": {"method": "r²SCAN", "program": "dft", "energy_above_hull_meV_per_atom": 0, "magnetic_order": "none"}, "notes_on_the_results": {"notes": ["No barrier is given for Al by vacancies, since the lowest path that was found between Al's own sites needs a hop of 2.98 Å, while Ru's lie 2.58 Å from them, so that a cycle of jumps through those, which isn't tried, may be lower. So DFT had no sound path to calculate. The search ran in the learned potential PET-MAD, in a supercell of 54 atoms that repeats every 8.9 Å, with the crystal's lattice held. The vacancy and its saddles were then relaxed again in a cell of 216 atoms (15.5 Å), whose energies are given. Energies are counted from the vacancy's lowest form. The lowest hop is one of 2.98 Å along ⟨100⟩, with its saddle at 2.55 eV. Of 2 candidate hops, 1 was followed to a saddle. As the potential relaxes them, without DFT, the hops that it followed to a saddle cross the crystal in all three directions at 2.55 eV, which fails a check and may be far off. That figure doesn't count as a value. Every barrier, place, length and energy here, but the perfect crystal's, comes from structures that the learned potential relaxed and DFT didn't. Within one search, any second potential only recalculates the energies, with no atom moved, and its figures aren't given here."]}, "run_times": {"this_calculation": ["The learned potential PET-MAD, relaxations and nudged elastic bands for a vacancy's hops (53 atoms, at least 1 path, minima and saddles relaxed again with 215 atoms): 95 s on 16 vCPUs (AMD EPYC)."]}}